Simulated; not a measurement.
{"formula": "CrFe14Al", "space_group": "P4/mmm", "property": "Bader charges", "method": {"name": "r²SCAN, with Bader's analysis of the density", "program": "our DFT code", "known_error": "In our tests on over 100 crystals, our DFT code's and VASP's mean charges of an element differed by 0.01 e in the median, and by about 0.3 e at most, in perchlorates, where our DFT code's match a calculation with all the electrons."}, "notes": ["Sites are numbered by element in the order of the structure's list, and are given only where an element's atoms differ by 0.05 e or more.", "A Bader charge is not an oxidation state: in a salt it's usually smaller, and in an alloy it also counts how the atoms share the space.", "Our own script averages the atoms' charges, and gives any maximum of the density on a bond between two like atoms of a non-metal or metalloid to those atoms.", "Electrons between the atoms, as in an electride, count as an atom's unless the density has a maximum there.", "The remaining notes are on the crystal's structure and ground state.", "r²SCAN puts the magnetic metals Cr, Fe and Co too low in energy beside many of their compounds, so one that has been made can seem unstable, most of all where that element is among its competing phases.", "r²SCAN can give a metal moments that are too large, or that the real one lacks, and can choose the wrong order."], "values": {"mean_charges_e": {"Cr": 0.5, "Fe": -0.13, "Al": 1.33}, "charges_of_unlike_sites_e": {"Fe1": -0.08, "Fe2": -0.08, "Fe3": 0.04, "Fe4": -0.1, "Fe5": -0.19}, "mean_basin_volumes_Å3": {"Cr": 11.1, "Fe": 12.2, "Al": 7.8}}, "structure": {"cell": {"a": 5.745, "c": 5.755}, "sites": [["Cr", "1a", 0, 0, 0], ["Fe", "1b", 0, 0, 0.5], ["Fe", "1d", 0.5, 0.5, 0.5], ["Fe", "2e", 0, 0.5, 0.5], ["Fe", "2f", 0, 0.5, 0], ["Fe", "8r", 0.2486, 0.2486, 0.2549], ["Al", "1c", 0.5, 0.5, 0]], "relaxed_in": "r²SCAN", "starting_structure": "a calculated one from the Alexandria database"}, "ground_state": {"method": "r²SCAN", "program": "our DFT code", "energy_above_hull_meV_per_atom": 20, "magnetic_order": "ferrimagnetic"}, "run_times": {"this_property": ["Our DFT code, r²SCAN single point with Bader charges (16 atoms, 1,024 k-points, spin-polarised): 83 s on 16 vCPUs (AMD EPYC)."]}}